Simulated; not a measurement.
{"title": "PH₃(g) + CH₃* → PH₂* + CH₄(g), at a surface Ga atom on GaP(110)", "sort": "exchange with a surface group", "process": "epitaxy on GaP from the vapour, or its doping, pretreatment or contamination", "equation": "PH₃(g) + CH₃* → PH₂* + CH₄(g)", "surface": "GaP(110): unreconstructed, and the face of cleavage rather than the usual one of growth. It is clean but for the reacting site. The site is two bonded surface atoms (Ga and P), of which the first bears CH₃ and the second H. The step takes place at the first of those two atoms. In the equation, * marks a group on the surface.", "molecules": ["phosphine"], "series": [{"series": "exchange with a surface group, as the crystal changes (reaction: PH₃(g) + CH₃* → PH₂* + CH₄(g); face: (110); cover of the other sites: none; other atom's group: H)", "what_changes": "the crystal", "here": "GaP, at a surface Ga atom"}, {"series": "exchange with a surface group, as the face changes (reaction: PH₃(g) + CH₃* → PH₂* + CH₄(g); crystal: GaP; cover of the other sites: none; other atom's group: H; at a surface Ga atom)", "what_changes": "the face", "here": "(110)"}, {"series": "exchange with a surface group, as the reaction changes (crystal: GaP; face: (110); cover of the other sites: none; other atom's group: H; at a surface Ga atom)", "what_changes": "the reaction", "here": "PH₃(g) + CH₃* → PH₂* + CH₄(g)"}], "method": {"slab": "The slab has 5 atomic layers, and was built at the bulk's r²SCAN+rVV10 lattice constants. Its lowest layer is held, as is the underside's ending of H. The top's reconstruction and cover were chosen, and weren't tested against others. For this record DFT relaxed all but the 24 held atoms of the slab's 77 (Ga₃₀P₃₀CH₁₆), in a periodic cell of 11.53 by 10.87 Å at 90° (1.25 nm²) that is 25 Å high. Any DFT that went into making the slab beforehand, as for its lattice constants, was done in our DFT code, another plane-wave PAW code.", "dft": "Plane-wave PAW DFT in VASP 6.6.1, with a cutoff of 500 eV, a 2×2 mesh of k-points shifted from Γ by 0.5 and 0.5 of a step, Gaussian smearing of 0.02 eV and a dipole correction. Each gas is one molecule in a box, at the same cutoff. The PAW datasets are VASP's C_GW_new, Ga_d, H_GW and P_h, whose projectors are applied in real space on slabs. Structures were converged on r²SCAN+rVV10's own forces, to 0.03 eV/Å unless a doubt says otherwise, by our optimiser, in which a learned potential only chooses the next point. Each energy is then a single point from a fresh start, with its total moment held at a whole number. Where a closed shell on a slab had orbitals that polarise easily, or a narrow gap, a start with opposed moments was tried too, and a triplet if that won, if the gap was narrow or, in r²SCAN+rVV10, if one atom had filled and empty levels close together. A molecule with a small gap was tried at other total moments. Other methods began from r²SCAN+rVV10's moments, and on a slab kept an open shell's total. The lowest state is given, and that search can miss a lower one. The values in HSE06-D3(BJ), rev-vdW-DF2 and RPBE are such single points on r²SCAN+rVV10's structures, and not those methods' own minima or saddles. RPBE has no dispersion term, so can put a state that dispersion binds, as it does a large adsorbed molecule, far too high. Short launches in RPBE start each run, seed its spins, and print the charges of r²SCAN+rVV10's orbitals, which they then hold still. Their energies and forces, of which VASP can warn, aren't used.", "search": "Paths were searched with the potential PET-MAD (PET-MAD-S 1.6, learned from r²SCAN without spin), with D3(BJ) added. From 1 choice of reacting atoms it relaxed 111 poses with the bonds half made, tried to climb from 16 of them to saddles, and drove the bonds from 10 other starts, and found 10 paths, repeats included. 2 of the lowest paths were then tried in DFT. The record gives one that runs downhill from the gas if there is one, and otherwise the lowest, preferring those without side reactions. Each saddle has a negative curvature in DFT, and was followed down on both sides. A lower path, or another reaction altogether, may exist. Any barrier between the gas and the path's start wasn't searched for in DFT.", "zero_point_terms": "They are harmonic, from the vibrations of 13 atoms at and around the reacting bonds, with all the others held. Each is for r²SCAN+rVV10's own states, and needn't suit a method whose value is between others. DFT's are from central differences of 0.03 Å, which soften the turning of an X–H, so that a free H₂'s or HF's reads up to about 200i cm⁻¹. "}, "known_errors": ["This sort of step hasn't been checked against measurements. Where 17 of our saddles' energies from the gas were set against experiments, mostly for small molecules on silicon and metals, r²SCAN+rVV10 was off by 0.38 eV on average (70% of their mean size), and too low in 16. On the same structures the error was 0.30 eV (55%) in rev-vdW-DF2, 0.28 eV (51%) in RPBE. These checks, and any counts of repeated searches, are from calculations in our DFT code, another code. On our DFT code's structures for 81 cases, VASP's barriers and energies differed from that code's by a mean 0.016 eV in r²SCAN+rVV10 (1.4% of their mean size), by 0.009 eV or less in HSE06-D3(BJ) and RPBE (under 1%), and by 0.031 eV in rev-vdW-DF2 (3%). In the 38 quickest of 64 cases that were repeated whole, r²SCAN+rVV10's values differed by a median 0.013 eV (1%). But three of those searches ended with another path or site, and had values up to fourfold, or 1.5 eV, apart.", "In 94 random steps of this kind, a second search with two to four times the tries found a path more than 0.1 eV lower, or one with no barrier, in 6, where barriers averaged 1.0 eV. Six slower ones hadn't ended, and neither search can find a mechanism that wasn't among its routes.", "In our DFT code, a finer k-mesh moved barriers and reaction energies by under 0.01 eV on average (under 1%), and by 0.17 eV at most.", "Energies are electronic ones, extrapolated to no smearing, with no zero-point, thermal or entropy terms and no spin–orbit coupling. They hold for this slab and coverage, and the slab's size wasn't varied for this case."], "reacting_bonds": {"site_and_mechanism": "the molecule's H atom bonds to the surface group's C atom, and the rest of the molecule stays on the surface", "bonds_to_form": ["H79–C74"], "bonds_to_break": ["P78–H79", "Ga5–C74"], "pairs_that_the_search_drew_together": ["P78–Ga5"]}, "outcome": "One saddle was found on the path.", "values": [{"quantity": "barrier", "definition": "The energy of the saddle less that of the path's start.", "eV": {"r²SCAN+rVV10": 1.13, "HSE06-D3(BJ)": 1.17, "rev-vdW-DF2": 1.1, "RPBE": 1.19}, "agreement": "The slab's 3 methods with dispersion span 0.07 eV, or 6% of r²SCAN+rVV10's value.", "zero_point_term_to_add_eV": {"r²SCAN+rVV10": -0.09}}, {"quantity": "saddle's energy from the gas", "definition": "The energy of the saddle less that of the reactants apart. It's negative where the saddle lies below the gas's level.", "eV": {"r²SCAN+rVV10": 0.18, "HSE06-D3(BJ)": 0.1, "rev-vdW-DF2": 0.28, "RPBE": 0.94}, "agreement": "The slab's 3 methods with dispersion agree on the sign, and span 0.18 eV, or 100% of r²SCAN+rVV10's value. RPBE, without dispersion, has the same sign as r²SCAN+rVV10.", "zero_point_term_to_add_eV": {"r²SCAN+rVV10": -0.01}}, {"quantity": "reverse barrier", "definition": "The energy of the saddle less that of the path's end.", "eV": {"r²SCAN+rVV10": 1.12, "HSE06-D3(BJ)": 1.14, "rev-vdW-DF2": 1.17, "RPBE": 1.42}, "agreement": "The slab's 3 methods with dispersion span 0.05 eV, or 4% of r²SCAN+rVV10's value.", "zero_point_term_to_add_eV": {"r²SCAN+rVV10": -0.09}}, {"quantity": "adsorption energy", "definition": "The energy of the path's start less that of the reactants apart. It's negative where the gas binds, before it reacts. Only places near the reacting sites were searched.", "eV": {"r²SCAN+rVV10": -0.95, "HSE06-D3(BJ)": -1.08, "rev-vdW-DF2": -0.82, "RPBE": -0.25}, "agreement": "The slab's 3 methods with dispersion agree on the sign, and span 0.26 eV, or 27% of r²SCAN+rVV10's value. RPBE, without dispersion, has the same sign as r²SCAN+rVV10.", "zero_point_term_to_add_eV": {"r²SCAN+rVV10": 0.08}}, {"quantity": "reaction energy", "definition": "The energy of the products apart less that of the reactants apart. It's negative where the step releases energy. The surface after was relaxed from this path's end, and may not be in its lowest form.", "eV": {"r²SCAN+rVV10": -0.7, "HSE06-D3(BJ)": -0.76, "rev-vdW-DF2": -0.69, "RPBE": -0.65}, "agreement": "The slab's 3 methods with dispersion agree on the sign, and span 0.07 eV, or 10% of r²SCAN+rVV10's value. RPBE, without dispersion, has the same sign as r²SCAN+rVV10.", "zero_point_term_to_add_eV": {"r²SCAN+rVV10": 0.07}}, {"quantity": "reaction energy before anything leaves", "definition": "The energy of the path's end less that of the reactants apart.", "eV": {"r²SCAN+rVV10": -0.94, "HSE06-D3(BJ)": -1.04, "rev-vdW-DF2": -0.89, "RPBE": -0.48}, "agreement": "The slab's 3 methods with dispersion agree on the sign, and span 0.15 eV, or 16% of r²SCAN+rVV10's value. RPBE, without dispersion, has the same sign as r²SCAN+rVV10.", "zero_point_term_to_add_eV": {"r²SCAN+rVV10": 0.08}}, {"quantity": "desorption energy of what leaves", "definition": "The energy of the products apart less that of the path's end. It includes the surface's relaxation afterwards, and no barrier to it was searched for.", "eV": {"r²SCAN+rVV10": 0.25, "HSE06-D3(BJ)": 0.28, "rev-vdW-DF2": 0.2, "RPBE": -0.17}, "agreement": "The slab's 3 methods with dispersion agree on the sign, and span 0.08 eV, or 32% of r²SCAN+rVV10's value. RPBE, without dispersion, has the opposite sign to r²SCAN+rVV10.", "zero_point_term_to_add_eV": {"r²SCAN+rVV10": -0.02}}], "rate_constants": {"about": "log₁₀ of rates in s⁻¹ over one saddle at one site, by harmonic transition-state theory. Each takes its method's energies, and r²SCAN+rVV10's quantum vibrations of the atoms that the zero-point terms cover, with those under 50 cm⁻¹ raised to that. The spread is that of the methods with dispersion. It isn't the whole error, since tunnelling, other paths, anharmonic motion and the other atoms' entropy are left out. None is given where a barrier is too low for the theory, or from a molecule that the method binds by under 3kT. They haven't been checked against measurements, and aren't rates of growth or etching.", "tables": [{"of": "From the gas over the saddle. It's for a free site and an ideal gas at 1 Torr, and holds while adsorbed molecules mostly desorb again. None is given where they would mostly fill the site.", "rates": [{"celsius": 400, "log10_per_second": {"r²SCAN+rVV10": -0.1, "HSE06-D3(BJ)": 0.5, "rev-vdW-DF2": -0.9, "RPBE": -5.8}, "spread_in_decades": 1.4}, {"celsius": 550, "log10_per_second": {"r²SCAN+rVV10": 0.2, "HSE06-D3(BJ)": 0.7, "rev-vdW-DF2": -0.4, "RPBE": -4.5}, "spread_in_decades": 1.1}, {"celsius": 700, "log10_per_second": {"r²SCAN+rVV10": 0.5, "HSE06-D3(BJ)": 0.9, "rev-vdW-DF2": -0.1, "RPBE": -3.5}, "spread_in_decades": 1.0}]}, {"of": "From the path's start over the saddle. The molecule can desorb instead, so this doesn't rank gases by how readily they react.", "rates": [{"celsius": 400, "log10_per_second": {"r²SCAN+rVV10": 3.9, "HSE06-D3(BJ)": 3.6, "rev-vdW-DF2": 4.1, "RPBE": null}, "spread_in_decades": 0.5}, {"celsius": 550, "log10_per_second": {"r²SCAN+rVV10": 5.3, "HSE06-D3(BJ)": 5.1, "rev-vdW-DF2": 5.5, "RPBE": null}, "spread_in_decades": 0.4}, {"celsius": 700, "log10_per_second": {"r²SCAN+rVV10": 6.3, "HSE06-D3(BJ)": 6.1, "rev-vdW-DF2": 6.5, "RPBE": null}, "spread_in_decades": 0.4}]}, {"of": "Backwards from the path's end over the saddle. The molecule can desorb instead, so this doesn't rank gases by how readily they react.", "rates": [{"celsius": 400, "log10_per_second": {"r²SCAN+rVV10": 1.8, "HSE06-D3(BJ)": 1.7, "rev-vdW-DF2": 1.5, "RPBE": null}, "spread_in_decades": 0.3}, {"celsius": 550, "log10_per_second": {"r²SCAN+rVV10": 3.2, "HSE06-D3(BJ)": 3.1, "rev-vdW-DF2": null, "RPBE": null}}, {"celsius": 700, "log10_per_second": {"r²SCAN+rVV10": null, "HSE06-D3(BJ)": 4.1, "rev-vdW-DF2": null, "RPBE": null}}]}]}, "notes": ["HSE06-D3(BJ)'s exact exchange is on VASP's coarser grid (PRECFOCK = Fast). "], "states": {"about": "All of these are r²SCAN+rVV10's, unless a key names another method. An atom's number is its place in the cell, and a bonded neighbour is any atom within about 1.3 times the sum of the covalent radii, which at a saddle can be a mere contact. Energies count from the surface before the step, with any arriving gas far away. An imaginary wavenumber is from DFT's curvature along a direction that the optimiser's model gave, so its size is roughly a lower limit. Stiff vibrations are the harmonic ones above 1300 cm⁻¹, of the atoms around the reacting bonds alone. A slab's gap and edges are those of the whole thin slab at its k-points, surface states and underside included, so they aren't the material's own. Those points omit Γ, so they can overstate even the slab's gap, and serve only to compare states. Where a molecule has no bound empty level, its LUMO is a state of its box. The dipole is the whole cell's, and is positive where its positive end is on top. Bader's charges are from VASP's smooth valence density, in basins that critic2 found, and in tests lay up to 0.23 e from those of our DFT code (about 6% of Si's, and 10% of H's). ", "in_order": [{"state": "the surface before the step", "is": "a minimum", "lengths_Å": {"Ga5–C74": 1.97}, "stiff_vibrations_per_cm": [1434, 1438, 2389, 3017, 3111, 3121], "bonded_neighbours_Å": {"Ga5": "C74 1.97, P3 2.36, P17 2.39, P2 2.46", "C74": "H75 1.09, H77 1.09, H76 1.09, Ga5 1.97"}, "bader_charges_e": {"Ga5": 0.99, "C74": -0.37}, "gap_eV": {"r²SCAN+rVV10": 1.9, "HSE06-D3(BJ)": 2.38}, "band_edges_from_the_vacuum_eV": {"r²SCAN+rVV10": {"highest_filled": -5.62, "lowest_empty": -3.71}, "HSE06-D3(BJ)": {"highest_filled": -5.88, "lowest_empty": -3.49}}, "dipole_e_Å": -0.14}, {"state": "the arriving gas", "is": "a molecule of PH₃", "lengths_Å": {"P78–H79": 1.42}, "stiff_vibrations_per_cm": [2391, 2400, 2401], "bonded_neighbours_Å": {"P78": "H79 1.42, H81 1.42, H80 1.42", "H79": "P78 1.42"}, "bader_charges_e": {"P78": 1.35, "H79": -0.45}, "homo_lumo_gap_eV": {"r²SCAN+rVV10": 6.75, "HSE06-D3(BJ)": 6.92}}, {"state": "the path's start", "is": "a minimum", "energy_eV": -0.95, "lengths_Å": {"H79–C74": 2.77, "P78–H79": 1.41, "Ga5–C74": 1.98, "P78–Ga5": 4.48}, "bonded_neighbours_Å": {"Ga5": "C74 1.98, P3 2.35, P17 2.39, P2 2.44", "C74": "H75 1.09, H77 1.09, H76 1.09, Ga5 1.98", "P78": "H79 1.41, H81 1.41, H80 1.41, Ga4 2.47", "H79": "P78 1.41"}, "bader_charges_e": {"Ga5": 0.99, "C74": -0.32, "P78": 1.41, "H79": -0.41, "sum over the atoms from the gas": 0.18}, "gap_eV": {"r²SCAN+rVV10": 1.96, "HSE06-D3(BJ)": 2.44}, "dipole_e_Å": 0.31, "other_bonds_since_the_reactants": "Ga4–P78 formed"}, {"state": "the saddle", "is": "a saddle", "energy_eV": 0.18, "lengths_Å": {"H79–C74": 1.4, "P78–H79": 1.78, "Ga5–C74": 2.17, "P78–Ga5": 3.73}, "angles_deg": {"P78–H79–C74": 162, "Ga5–C74–H79": 78}, "imaginary_wavenumber_per_cm": 1189, "bonded_neighbours_Å": {"Ga5": "C74 2.17, P3 2.34, P17 2.35, P2 2.38", "C74": "H76 1.09, H75 1.10, H77 1.10, H79 1.40, Ga5 2.17", "P78": "H81 1.41, H80 1.42, H79 1.78, Ga4 2.36", "H79": "C74 1.40, P78 1.78"}, "bader_charges_e": {"Ga5": 0.97, "C74": -0.48, "P78": 0.7, "H79": 0.21}, "gap_eV": {"r²SCAN+rVV10": 2.0, "HSE06-D3(BJ)": 2.48}, "dipole_e_Å": 0.16, "other_bonds_since_the_reactants": "Ga4–P78 formed"}, {"state": "the path's end", "is": "a minimum", "energy_eV": -0.94, "lengths_Å": {"H79–C74": 1.1, "P78–H79": 3.17, "Ga5–C74": 3.07, "P78–Ga5": 4.96}, "bonded_neighbours_Å": {"Ga5": "P3 2.28, P17 2.30, P2 2.34", "C74": "H76 1.09, H77 1.09, H75 1.09, H79 1.10", "P78": "H81 1.42, H80 1.43, Ga4 2.34", "H79": "C74 1.10"}, "bader_charges_e": {"Ga5": 0.84, "C74": 0.01, "P78": 0.63, "H79": -0.08}, "gap_eV": {"r²SCAN+rVV10": 1.9, "HSE06-D3(BJ)": 2.38}, "dipole_e_Å": -0.13, "other_bonds_since_the_reactants": "Ga4–P78 formed"}, {"state": "the surface after the step", "is": "a minimum", "lengths_Å": {"P78–Ga5": 4.95}, "stiff_vibrations_per_cm": [2340, 2372, 2393], "bonded_neighbours_Å": {"Ga5": "P3 2.27, P17 2.30, P2 2.33", "P78": "H81 1.42, H80 1.43, Ga4 2.34"}, "bader_charges_e": {"Ga5": 0.81, "P78": 0.63}, "gap_eV": {"r²SCAN+rVV10": 1.87, "HSE06-D3(BJ)": 2.35}, "band_edges_from_the_vacuum_eV": {"r²SCAN+rVV10": {"highest_filled": -5.72, "lowest_empty": -3.85}, "HSE06-D3(BJ)": {"highest_filled": -5.98, "lowest_empty": -3.63}}, "dipole_e_Å": -0.23, "other_bonds_since_the_reactants": "Ga4–P78 formed"}, {"state": "the leaving gas", "is": "a molecule of CH₄", "lengths_Å": {"H79–C74": 1.09}, "bonded_neighbours_Å": {"C74": "H75 1.09, H77 1.09, H79 1.09, H76 1.09", "H79": "C74 1.09"}, "bader_charges_e": {"C74": 0.02, "H79": -0.03}, "homo_lumo_gap_eV": {"r²SCAN+rVV10": 9.67, "HSE06-D3(BJ)": 10.15}}]}, "structures": {"about": "Positions in Å of the reacting groups and the atoms that hold them, with the vacuum along +z. The slab is periodic in its plane, so two bonded atoms may be printed a cell apart. The minima and saddles are r²SCAN+rVV10's.", "the path's start": "P2 3.90 1.37 14.85; P3 7.69 1.09 15.17; Ga4 1.82 2.49 14.78; Ga5 5.95 2.67 15.09; P17 5.78 3.97 13.10; C74 5.89 3.70 16.78; H75 5.31 4.62 16.68; H76 5.46 3.08 17.57; H77 6.91 3.97 17.06; P78 1.99 3.77 16.89; H79 3.23 4.27 17.32; H80 1.63 2.96 17.99; H81 1.15 4.88 17.07", "the saddle": "P2 3.83 1.30 14.79; P3 7.66 1.12 15.18; Ga4 1.79 2.58 14.90; Ga5 5.84 2.57 14.93; P17 5.76 4.01 13.07; C74 5.91 3.77 16.74; H75 5.64 4.81 16.97; H76 5.98 3.18 17.65; H77 6.93 3.91 16.36; P78 2.77 3.62 16.77; H79 4.53 3.64 16.51; H80 2.52 2.67 17.80; H81 2.13 4.74 17.34", "the path's end": "P2 3.80 1.38 14.86; P3 7.71 1.10 15.18; Ga4 1.73 2.67 15.08; Ga5 5.90 2.36 14.58; P17 5.77 4.05 13.02; C74 5.80 3.81 17.28; H75 5.52 4.42 18.14; H76 5.85 2.76 17.58; H77 6.77 4.15 16.90; P78 1.90 3.89 17.08; H79 5.03 3.96 16.52; H80 2.13 2.68 17.80; H81 0.50 3.82 17.29"}, "run_times": ["relaxations with the learned potential PET-MAD and D3(BJ) (77 atoms): 30 s on 8 vCPUs (AMD EPYC).", "search for the step's paths with the learned potential PET-MAD and D3(BJ) (81 atoms): 1,656 s on 16 vCPUs (AMD EPYC).", "r²SCAN+rVV10 relaxation in VASP, with the learned potential PET-MAD choosing the steps, 5 runs (76 to 81 atoms): 482 to 1,432 s each on 32 vCPUs (AMD EPYC).", "r²SCAN+rVV10 single point in VASP, after a rough start in RPBE, 8 runs (76 to 81 atoms): 339 to 749 s each on 32 vCPUs (AMD EPYC, Intel Xeon).", "r²SCAN+rVV10 relaxation of a molecule in VASP, with the learned potential PET-MAD choosing the steps, 2 runs (4 to 5 atoms): 98 to 144 s each on 8 vCPUs (AMD EPYC).", "r²SCAN+rVV10 single point of a molecule in VASP, after a rough start in RPBE, 2 runs (4 to 5 atoms): 94 to 100 s each on 8 vCPUs (AMD EPYC).", "r²SCAN+rVV10 search for saddles and their ends in VASP, with the learned potential PET-MAD choosing the steps (81 atoms): 5,872 s on 32 vCPUs (AMD EPYC).", "rev-vdW-DF2 single point of a molecule in VASP, after a rough start in RPBE, 2 runs (4 to 5 atoms): 46 to 47 s each on 8 vCPUs (AMD EPYC, Intel Xeon).", "RPBE single point of a molecule in VASP, after a rough start in RPBE, 2 runs (4 to 5 atoms): 17 to 20 s each on 8 vCPUs (AMD EPYC, Intel Xeon).", "HSE06-D3(BJ) single point of a molecule in VASP, after a rough start in RPBE, 2 runs (4 to 5 atoms): 27 to 37 s each on 8 vCPUs (AMD EPYC).", "rev-vdW-DF2 single point in VASP, after a rough start in RPBE, 5 runs (76 to 81 atoms): 182 to 272 s each on 32 vCPUs (AMD EPYC, Intel Xeon).", "RPBE single point in VASP, after a rough start in RPBE, 5 runs (76 to 81 atoms): 189 to 223 s each on 32 vCPUs (AMD EPYC, Intel Xeon).", "HSE06-D3(BJ) single point in VASP, after a rough start in RPBE, 5 runs (76 to 81 atoms): 1,523 to 3,103 s each on 32 vCPUs (AMD EPYC, Intel Xeon).", "r²SCAN+rVV10 force constants by finite differences in VASP, 5 runs (76 to 81 atoms): 6,961 to 14,344 s each on 32 vCPUs (AMD EPYC).", "r²SCAN+rVV10 force constants by finite differences in VASP, 2 runs (4 to 5 atoms): 666 to 750 s each on 8 vCPUs (AMD EPYC)."]}